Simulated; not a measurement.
{"material": "amorphous SiO₂/largely crystalline HfO₂ with an oxide layer of 75% Ag and 25% B", "family": "dipole layers between amorphous silica and largely crystalline hafnia", "design": {"dopant": "B", "codopant": "Ag", "share": 75}, "added_cations_1e14_per_cm2": {"Ag": 5.44, "B": 1.81}, "method": "Learned potentials made this structure. NEP89 quenched the two films, and PET-MAD relaxed them, and then, with every mass set to 25 u, melted the middle of the stack at 5000 K, held it at 3200 K for 4.5 ps, cooled it to 1400 K in 9 ps and then to 100 K, and relaxed it. r²SCAN at 500 eV (PAW, Γ point, dipole correction) then relaxed it for up to 12 steps, towards 0.12 eV/Å. Atoms tagged 0 stayed where the potentials put them, and those tagged 2 moved as one body. The undoped stacks' and crystalline oxides' values were calculated beforehand in the DFT code, with the same PAW files. A threshold shift is the vacuum step of a blank, which is the same stack with a layer of HfO₂, less this stack's.", "check_against_measurements": "This method missed its check: for six elements, differences between mean shifts were 0.32 V off, where 0.25 was allowed and predicting no change gives 0.44. That supports a large change's direction, and not its size. The other quantities are unchecked. No measured shift was compared for Ag. No measured shift was compared for B.", "limits": "There is no silicon channel, gate metal or fixed charge, and the layer was put at the interface by hand. The potentials have no explicit long-range electrostatics. PET-MAD's energies favour large dipoles more than r²SCAN's do, so it probably exaggerates differences between layers. The slab's free faces can set its gap. The melt's height is fixed by an assumed volume for each oxide, which the added thickness mostly repeats.", "note": "This is one small glass. Its step scatters from glass to glass by 0.6 to 1.2 V, depending on the layer, so only the mean of many is a prediction. A state's shares are as the DFT code divides it among the atoms, and another division would give other shares.", "zero_of_the_shifts": "The blank only adds HfO₂ to HfO₂, which should shift nothing, yet its vacuum step lies 0.26 ± 0.05 V from that of the stack with no layer, for an unknown cause. So the zero of these shifts is unsure by about that much, and those from the blank were mostly more negative than the measured ones.", "threshold_shift_of_all_cells_V": {"mean": -0.777, "standard_error": 0.094, "cells": 124, "mean_from_the_stack_with_no_layer": -0.51}, "r2SCAN": {"vacuum_step_hafnia_less_silica_eV": -0.507, "slab_gap_eV": 2.363, "highest_filled_state_shares": {"Si": 0.01, "O": 0.39, "Hf": 0.02, "Ag": 0.58, "B": 0.0}, "lowest_empty_state_shares": {"Si": 0.01, "O": 0.39, "Hf": 0.09, "Ag": 0.51, "B": 0.0}, "threshold_shift_V": -0.654, "largest_force_left_eV_per_angstrom": 0.065, "dopants": {"Ag": {"effective_coordination_number": 3.98, "oxygen_bond_angstrom": 2.39, "share_of_its_oxygens_on_Si": 0.57, "share_of_its_oxygens_on_Hf": 0.52}, "B": {"effective_coordination_number": 2.93, "oxygen_bond_angstrom": 1.375, "share_of_its_oxygens_on_Si": 0.0, "share_of_its_oxygens_on_Hf": 1.0}}, "Si_O_Si_bridges": 45, "oxygens_on_one_Si": 6, "O_O_bonds": 0}, "structure_from_the_learned_potentials": {"cell_angstrom": [10.5, 10.5, 29.0], "elements": "Si Si O O Si O Si O Si Si O O O O O O Si O O Si O O Si O O O O O Si O O O O Si O O Si Si O O Si O Si Si O O Si Si O O O O O O Si O O O O O O O Si O O Si O Si Si O O Si O O O O O O Hf O Hf O O O Hf O O O O O O O Hf O O Hf O O O Hf O Hf Hf Hf Hf O Hf O Hf Hf O Hf O O O O O Hf O O Hf Hf O O Hf Hf O O O O O O O O O Hf Hf O O O Hf O Hf Hf O Ag O B O Ag O Ag Ag O B O Ag Ag", "tags": "01010000111000011101111001001111111001100001110001010110001110011110111022211112211121111122122211112122122121122121211221212111121112221121111211111111111111", "positions_angstrom": [[4.026, 0.804, 6.232], [8.119, 4.495, 13.177], [7.85, 9.579, 5.386], [6.721, 7.287, 10.192], [6.425, 9.243, 6.144], [7.815, 1.216, 8.6], [9.622, 6.257, 6.061], [5.628, 2.714, 8.879], [5.22, 8.93, 13.6], [2.591, 2.653, 10.703], [1.331, 5.702, 12.285], [0.784, 2.546, 5.541], [5.471, 4.987, 5.592], [0.204, 5.222, 5.361], [9.85, 6.064, 7.68], [4.345, 7.156, 8.873], [6.906, 2.079, 9.627], [1.524, 10.466, 9.916], [6.724, 6.075, 7.653], [5.852, 6.522, 9.032], [10.405, 4.761, 10.0], [3.576, 3.893, 10.359], [0.405, 4.565, 11.57], [9.876, 7.841, 5.714], [8.093, 5.905, 5.552], [3.87, 8.681, 14.477], [2.8, 4.302, 5.48], [1.184, 4.244, 7.554], [6.942, 7.181, 11.818], [6.433, 1.333, 11.007], [2.262, 8.761, 8.014], [2.244, 2.131, 9.196], [8.012, 4.719, 14.75], [4.678, 4.007, 9.175], [5.669, 5.097, 9.792], [3.598, 0.368, 7.765], [8.024, 10.09, 8.509], [2.691, 7.592, 8.935], [4.854, 10.174, 12.595], [4.524, 2.376, 6.076], [1.084, 0.961, 5.844], [5.212, 10.276, 5.76], [9.383, 9.387, 5.956], [8.898, 9.504, 11.476], [9.614, 4.454, 12.513], [3.39, 1.628, 11.625], [1.238, 4.073, 5.942], [2.177, 0.593, 8.554], [4.113, 4.438, 7.733], [7.56, 2.947, 12.949], [6.049, 7.687, 5.745], [1.746, 6.238, 8.913], [2.629, 0.649, 5.364], [8.311, 9.586, 9.98], [7.786, 1.846, 11.813], [6.734, 9.429, 7.746], [9.28, 9.691, 7.561], [1.032, 0.646, 7.432], [8.217, 2.772, 10.442], [1.256, 3.172, 11.468], [2.403, 8.056, 10.554], [10.432, 10.447, 5.263], [4.257, 4.004, 6.175], [8.694, 0.522, 12.129], [7.344, 5.691, 12.339], [1.51, 9.324, 11.054], [10.45, 9.056, 11.446], [0.467, 5.274, 8.574], [3.425, 0.442, 12.73], [8.073, 8.306, 12.197], [2.212, 9.901, 12.374], [6.55, 6.152, 6.059], [5.536, 9.726, 22.925], [8.002, 8.306, 21.583], [2.987, 9.849, 23.038], [9.074, 10.443, 16.434], [0.194, 10.423, 14.804], [0.327, 1.179, 21.081], [8.624, 5.681, 16.388], [0.01, 9.877, 23.082], [9.838, 1.303, 22.729], [1.254, 8.147, 14.624], [0.237, 8.022, 20.954], [10.032, 4.703, 17.584], [9.605, 4.64, 22.596], [4.07, 5.901, 17.438], [6.943, 10.424, 19.389], [0.984, 8.942, 16.993], [7.857, 2.367, 19.782], [0.081, 4.527, 20.793], [3.098, 6.507, 22.966], [8.026, 4.454, 21.412], [2.452, 0.793, 18.327], [0.602, 2.966, 22.875], [8.471, 6.332, 23.056], [6.758, 9.911, 21.356], [9.418, 7.455, 17.366], [4.287, 0.975, 18.788], [5.351, 5.145, 20.864], [1.112, 6.132, 14.282], [5.566, 1.25, 21.12], [6.088, 5.509, 18.391], [4.241, 8.189, 22.477], [1.931, 2.962, 21.35], [0.304, 8.251, 18.741], [2.754, 8.216, 21.063], [1.643, 9.912, 21.432], [6.9, 1.536, 17.41], [4.293, 1.003, 22.729], [0.562, 3.159, 16.555], [9.455, 9.612, 19.048], [9.663, 7.982, 22.634], [0.411, 6.392, 22.938], [6.509, 9.121, 14.519], [2.832, 4.754, 21.122], [1.746, 6.344, 19.27], [5.819, 1.693, 23.737], [9.13, 3.855, 19.267], [1.621, 9.799, 19.38], [8.689, 2.912, 23.438], [6.967, 6.281, 21.539], [2.991, 4.689, 18.898], [8.077, 0.822, 22.008], [2.124, 2.914, 19.249], [4.361, 4.89, 22.631], [8.578, 0.77, 18.376], [9.99, 2.274, 18.344], [5.399, 8.333, 20.772], [9.682, 6.742, 14.901], [3.517, 2.967, 22.8], [2.408, 4.36, 16.982], [7.308, 6.49, 19.574], [3.365, 9.885, 17.05], [5.59, 6.719, 22.913], [2.771, 1.098, 21.208], [1.725, 6.416, 21.368], [5.889, 1.975, 19.055], [6.806, 6.503, 16.793], [6.049, 4.245, 23.417], [4.9, 3.783, 18.738], [2.349, 9.853, 15.338], [1.716, 1.47, 16.638], [10.043, 8.592, 15.682], [6.878, 2.76, 22.498], [9.762, 2.057, 15.518], [4.394, 8.904, 18.876], [2.903, 5.973, 15.27], [9.853, 0.726, 15.548], [7.603, 4.348, 17.959], [7.221, 8.471, 18.253], [0.58, 4.438, 15.056], [5.082, 7.992, 16.355], [6.397, 0.061, 16.01], [3.117, 0.857, 14.24], [3.15, 5.427, 16.457], [5.535, 7.608, 12.58], [3.552, 6.54, 11.936], [10.177, 2.18, 9.163]]}, "structure_after_r2SCAN": {"cell_angstrom": [10.5, 10.5, 29.0], "elements": "Si Si O O Si O Si O Si Si O O O O O O Si O O Si O O Si O O O O O Si O O O O Si O O Si Si O O Si O Si Si O O Si Si O O O O O O Si O O O O O O O Si O O Si O Si Si O O Si O O O O O O Hf O Hf O O O Hf O O O O O O O Hf O O Hf O O O Hf O Hf Hf Hf Hf O Hf O Hf Hf O Hf O O O O O Hf O O Hf Hf O O Hf Hf O O O O O O O O O Hf Hf O O O Hf O Hf Hf O Ag O B O Ag O Ag Ag O B O Ag Ag", "tags": "01010000111000011101111001001111111001100001110001010110001110011110111022211112211121111122122211112122122121122121211221212111121112221121111211111111111111", "positions_angstrom": [[4.026, 0.804, 6.232], [8.146, 4.407, 13.145], [7.85, 9.579, 5.386], [6.778, 7.247, 10.159], [6.425, 9.243, 6.144], [7.815, 1.216, 8.6], [9.622, 6.257, 6.061], [5.628, 2.714, 8.879], [5.282, 8.857, 13.505], [2.621, 2.616, 10.695], [1.35, 5.625, 12.219], [0.784, 2.546, 5.541], [5.471, 4.987, 5.592], [0.204, 5.222, 5.361], [9.85, 6.064, 7.68], [4.355, 7.139, 8.881], [6.894, 2.06, 9.633], [1.53, 10.443, 9.896], [6.724, 6.075, 7.653], [5.861, 6.507, 9.031], [10.413, 4.705, 9.978], [3.578, 3.883, 10.363], [0.416, 4.477, 11.541], [9.876, 7.841, 5.714], [8.093, 5.905, 5.552], [3.958, 8.588, 14.399], [2.8, 4.302, 5.48], [1.184, 4.244, 7.554], [6.998, 7.104, 11.78], [6.42, 1.277, 10.987], [2.269, 8.722, 7.991], [2.271, 2.121, 9.184], [8.098, 4.627, 14.712], [4.674, 4.003, 9.177], [5.668, 5.088, 9.793], [3.598, 0.368, 7.765], [8.024, 10.09, 8.509], [2.701, 7.571, 8.934], [4.889, 10.069, 12.471], [4.524, 2.376, 6.076], [1.084, 0.961, 5.844], [5.212, 10.276, 5.76], [9.383, 9.387, 5.956], [8.911, 9.463, 11.464], [9.627, 4.311, 12.465], [3.448, 1.591, 11.591], [1.238, 4.073, 5.942], [2.177, 0.593, 8.554], [4.113, 4.438, 7.733], [7.517, 2.882, 12.946], [6.049, 7.687, 5.745], [1.75, 6.221, 8.93], [2.629, 0.649, 5.364], [8.323, 9.572, 9.97], [7.762, 1.787, 11.811], [6.734, 9.429, 7.746], [9.28, 9.691, 7.561], [1.032, 0.646, 7.432], [8.195, 2.742, 10.458], [1.265, 3.087, 11.443], [2.419, 8.038, 10.546], [10.432, 10.447, 5.263], [4.257, 4.004, 6.175], [8.678, 0.47, 12.129], [7.4, 5.615, 12.297], [1.527, 9.306, 11.039], [10.469, 9.044, 11.428], [0.467, 5.274, 8.574], [3.497, 0.384, 12.677], [8.129, 8.226, 12.156], [2.244, 9.887, 12.345], [6.55, 6.152, 6.059], [5.65, 9.596, 22.836], [8.115, 8.177, 21.494], [3.1, 9.72, 22.949], [9.186, 10.322, 16.319], [0.316, 10.301, 14.7], [0.439, 1.066, 20.988], [8.77, 5.556, 16.341], [0.123, 9.748, 22.992], [9.951, 1.173, 22.639], [1.376, 8.032, 14.564], [0.345, 7.882, 20.86], [10.196, 4.536, 17.485], [9.718, 4.511, 22.506], [4.205, 5.756, 17.338], [7.062, 10.3, 19.293], [1.101, 8.854, 16.916], [8.016, 2.219, 19.677], [0.21, 4.38, 20.706], [3.211, 6.378, 22.877], [8.14, 4.325, 21.322], [2.572, 0.674, 18.252], [0.715, 2.836, 22.786], [8.584, 6.203, 22.967], [6.871, 9.782, 21.266], [9.577, 7.306, 17.292], [4.406, 0.865, 18.695], [5.462, 5.0, 20.775], [1.225, 6.018, 14.227], [5.679, 1.121, 21.03], [6.225, 5.373, 18.296], [4.354, 8.06, 22.388], [2.044, 2.832, 21.26], [0.45, 8.122, 18.658], [2.867, 8.087, 20.973], [1.756, 9.783, 21.343], [7.043, 1.42, 17.313], [4.406, 0.873, 22.64], [0.716, 3.02, 16.442], [9.572, 9.464, 18.948], [9.777, 7.852, 22.544], [0.524, 6.263, 22.848], [6.594, 9.082, 14.377], [2.945, 4.625, 21.033], [1.877, 6.207, 19.176], [5.932, 1.564, 23.648], [9.312, 3.674, 19.171], [1.744, 9.672, 19.299], [8.802, 2.783, 23.348], [7.08, 6.152, 21.45], [3.143, 4.55, 18.815], [8.19, 0.693, 21.918], [2.257, 2.785, 19.151], [4.474, 4.76, 22.542], [8.711, 0.622, 18.274], [10.147, 2.104, 18.226], [5.493, 8.23, 20.68], [9.813, 6.62, 14.834], [3.631, 2.837, 22.711], [2.554, 4.207, 16.888], [7.385, 6.414, 19.484], [3.487, 9.75, 16.984], [5.703, 6.589, 22.824], [2.884, 0.969, 21.119], [1.838, 6.287, 21.279], [6.025, 1.83, 18.963], [6.938, 6.369, 16.693], [6.163, 4.116, 23.328], [5.05, 3.642, 18.642], [2.455, 9.759, 15.287], [1.845, 1.308, 16.54], [10.168, 8.478, 15.606], [6.992, 2.63, 22.408], [9.896, 1.937, 15.404], [4.513, 8.783, 18.785], [3.032, 5.84, 15.18], [9.968, 0.606, 15.435], [7.78, 4.252, 17.92], [7.309, 8.365, 18.132], [0.708, 4.298, 14.944], [5.2, 7.862, 16.264], [6.495, -0.035, 15.917], [3.257, 0.778, 14.2], [3.282, 5.284, 16.364], [5.582, 7.516, 12.518], [3.577, 6.474, 11.919], [10.17, 2.16, 9.174]]}, "run_times": ["melt and quench of 2 cells with the learned potential PET-MAD, 64 runs (158 atoms): 3,214 to 6,331 s each on 4 vCPUs (AMD EPYC, Intel Xeon).", "r²SCAN relaxation, 126 runs (158 atoms): 135 to 856 s each on 16 vCPUs (AMD EPYC, Intel Xeon).", "HSE06 single point, 4 runs (158 atoms): 378 to 540 s each on 16 vCPUs (AMD EPYC)."]}